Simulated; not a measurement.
{"material": "amorphous N₅₅Si₄₀H₅ at 2.577 g/cm³", "nominal_atomic_percent": {"H": 5.0, "N": 55.0, "Si": 40.0}, "how_its_cells_were_made": "Learned potentials (NEPs) cooled 6 melts of about 104 atoms (starting temperature 4000 K) at 8.8 to 35 K/ps, at the stated density. Of several coolings of each, the amorphous one of lowest energy was annealed by the learned potential PET-MAD. The amorphous ones were 6 from the NEP fitted to PBEsol. VASP, in r²SCAN+rVV10 without spin, then relaxed each glass's atoms at 0 K. Springs hindered gas molecules from forming while it was hot. The density is an input. So fast a quench leaves far more dangling bonds than a real film has, and the composition may really crystallise or unmix.", "cell": "Number 5 of 6. One cell's values scatter about the glass's.", "atoms_in_the_cell": {"H": 5, "N": 57, "Si": 42}, "structure": {"method": "A learned potential's quench, last relaxed in r²SCAN+rVV10 by our DFT code.", "cubic_cell_side_angstrom": 10.851, "positions_angstrom": {"H": [[5.32, 0.31, 10.51], [5.64, 4.71, 8.03], [10.48, 9.93, 1.42], [8.19, 10.65, 9.55], [3.93, 1.84, 4.01]], "N": [[7.19, 7.29, 9.18], [2.88, 9.77, 3.16], [7.86, 7.76, 3.91], [3.08, 2.25, 3.63], [8.82, 9.86, 9.37], [8.07, 4.64, 10.55], [8.66, 5.36, 7.84], [2.88, 5.08, 8.27], [5.46, 4.85, 0.7], [2.65, 0.89, 5.8], [4.2, 9.54, 5.72], [9.63, 9.82, 4.96], [3.28, 3.87, 10.73], [6.82, 4.91, 4.78], [3.27, 10.66, 8.68], [0.39, 0.85, 4.52], [4.77, 2.29, 1.27], [3.82, 7.22, 4.27], [8.15, 7.86, 6.58], [3.93, 7.92, 9.51], [3.8, 4.56, 5.35], [9.21, 2.73, 8.85], [10.01, 2.47, 1.0], [10.83, 7.13, 7.41], [5.45, 6.89, 6.52], [7.42, 3.12, 1.86], [8.73, 0.8, 3.12], [5.35, 4.24, 7.17], [0.95, 2.81, 9.48], [6.95, 10.22, 5.19], [5.72, 2.76, 9.28], [10.61, 0.6, 7.46], [5.2, 1.09, 6.98], [9.55, 7.19, 10.0], [7.49, 2.85, 6.62], [5.39, 10.14, 10.56], [2.28, 9.48, 0.36], [5.55, 8.42, 2.24], [10.31, 3.39, 6.7], [7.62, 8.69, 0.9], [5.85, 9.31, 7.78], [1.31, 9.48, 5.84], [1.67, 6.92, 9.81], [9.52, 5.67, 5.14], [2.75, 7.53, 7.03], [3.03, 2.68, 7.79], [3.34, 6.99, 1.4], [1.19, 3.59, 4.62], [7.6, 5.97, 2.3], [0.73, 9.13, 8.69], [0.46, 0.35, 10.1], [6.42, 2.03, 4.04], [3.03, 4.33, 2.36], [9.07, 3.32, 4.04], [6.32, 0.24, 2.26], [1.94, 1.41, 1.25], [0.19, 10.19, 2.23]], "Si": [[3.79, 5.27, 1.14], [3.47, 1.06, 7.36], [5.44, 5.32, 5.72], [9.34, 6.53, 6.7], [10.33, 4.02, 5.08], [0.16, 7.44, 9.17], [7.14, 0.44, 3.81], [8.42, 2.68, 10.43], [1.87, 10.24, 9.69], [6.02, 2.54, 7.63], [3.93, 8.07, 2.85], [8.34, 5.93, 9.45], [8.98, 2.44, 2.43], [4.67, 9.47, 9.11], [6.67, 7.76, 7.57], [10.7, 2.34, 8.09], [2.43, 3.63, 9.21], [7.16, 7.67, 2.29], [6.14, 1.99, 2.23], [5.62, 10.34, 6.36], [2.76, 10.12, 4.98], [8.17, 8.91, 5.17], [7.42, 3.23, 4.85], [4.07, 7.78, 5.83], [0.56, 1.86, 0.17], [3.13, 2.6, 1.77], [3.58, 4.13, 7.03], [8.05, 5.99, 4.04], [2.79, 7.84, 0.02], [7.15, 4.73, 1.16], [10.36, 10.44, 8.87], [1.23, 8.29, 7.0], [8.26, 8.38, 10.15], [1.7, 1.89, 4.72], [8.77, 3.66, 7.5], [10.12, 10.79, 3.54], [6.15, 9.71, 1.21], [2.8, 4.07, 4.03], [0.01, 10.67, 5.89], [5.01, 3.34, 10.67], [1.89, 10.42, 1.83], [2.93, 6.78, 8.57]]}}, "density": {"method": "It's an input.", "g_per_cm3": 2.58}, "pressure": {"method": "The static pressure at that density, in r²SCAN+rVV10 by our DFT code.", "known_error": "It was within 1.5 GPa of VASP's in 19 films. It depends on the quench, and isn't a prediction of a deposited film's stress.", "caution": "Some of these results are doubtful; see the notes after them.", "gpa": -10.9, "notes_on_the_results": {"caution": ["At this density the quenched network is strongly stretched, so the values below aren't those of a film that is free of stress."]}}, "thermal_conductivity": {"method": "Calculated by the harmonic theory of Allen and Feldman, in r²SCAN+rVV10 without spin, by our plane-wave PAW DFT code. That relaxed the cell's atoms again at its volume, to 0.003 eV/Å, and found its force constants by perturbation theory, at 500 eV and the k-point (¼, ¼, ¼). They were interpolated to 4×4×4 wavevectors, with the long-ranged forces of the Born charges. A mode's diffusivity sums its couplings to the others by the heat flux, and we gave that sum's delta function a Gaussian's standard deviation of 1.8 meV, which is four spacings of the lower half of the modes. The modes have Bose–Einstein statistics, and the structure is frozen at every temperature. Anharmonicity, the long free paths of sound waves, any electrons' heat and a film's interfaces are left out.", "known_error": "It failed its check, and can read far too low. For 17 films of silicon nitride, silicon and carbon at room temperature, it gave a median 0.7 of the measured value, and 0.4 to 1.0 for eight in ten. It told them apart no better than one constant does. Hydrogenated silicon came out at a third of the measured value, and a bulk diamond-like carbon at under a tenth. Three carbon films read 0.8 to 1.5 at room temperature, and 0.4 to 0.9 at 100 K.", "cautions": ["Some of these results are doubtful; see the notes after them."], "at_300_k_w_per_m_k": 1.3, "along_x_y_and_z_at_300_k_w_per_m_k": [1.2, 1.22, 1.49], "by_temperature_w_per_m_k": {"100 K": 0.477, "150 K": 0.771, "200 K": 1.0, "250 K": 1.17, "300 K": 1.3, "400 K": 1.48, "500 K": 1.58, "600 K": 1.65}, "notes_on_the_results": {"cautions": ["In this cell, halving or doubling the Gaussian changes the value at 100 K by 20%."]}}, "dielectric_response": {"method": "Perturbation theory in r²SCAN+rVV10 by our DFT code, on a shifted 2×2×2 mesh, with the ions' part from the harmonic modes at Γ. One soft mode can dominate that part in a cell.", "known_error": "These weren't checked against measurements, and defect levels in a quenched cell's gap can inflate them. In 16 cells the electronic constant was a median 7% above that of a method in VASP, and the static one 11%.", "electronic_dielectric_constant": 4.01, "static_dielectric_constant": 8.16, "mean_born_charges_e": {"H": 0.35, "N": -2.4, "Si": 3.21}}, "run_times": ["r²SCAN+rVV10 relaxation, perturbation theory with a field and Allen–Feldman sums in our DFT code (104 atoms): 653 s on 16 vCPUs (AMD EPYC)."]}